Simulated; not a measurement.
{"formula": "BaY4Si5O17", "space_group": "P2_1/m", "property": "point defect", "of": {"defect": "La on Ba's site"}, "method": {"name": "r²SCAN supercell at one k-point, searched from several starting structures in PBEsol, relaxed in VASP, given its energies by single points in our DFT code, corrected for its size, and set against HSE06's band edges", "program": "VASP 6.6.1 for the supercells' structures, with our DFT code for their energies, our DFT code for the band edges and the permittivity, our DFT code for the search for higher spins, and pydefect 0.10.1 for the correction", "known_error": "Twenty donors' levels were 0.15 eV from measured ones on average, but the seven deeper than 0.1 eV were 0.4 off and the worst 1.4; formation energies were 0.5 eV off for Schottky and Frenkel pairs, nearly all in halides, and a like calculation of neutral oxygen vacancies was 0.8 eV off. All those tests but the oxygen vacancies' had VASP's energies for the supercells, and not our DFT code's. For those energies the cells weren't relaxed again in our DFT code, which would usually change the energies only slightly. A capture's relaxation and emission peak are more sensitive to that."}, "notes": ["Charges from +1 to −1 were calculated, in a supercell of 162 atoms whose images lie 10.0 Å apart. There, at one mean-value k-point, away from Γ, VASP relaxed eleven defect structures with PBEsol, and then, with r²SCAN, the best at each charge that the defect held. A relaxation stops, often at its first step in the second functional, once it is predicted to gain under 4 meV more in the first or 8 meV in the second, and that gain is counted. One that runs out of steps may have up to 50 meV left. The size correction (after Kumagai and Oba) uses a static permittivity of 8.8 to 10.8 by axis.", "Where La has a partly filled d or f shell, its levels are less sure, since r²SCAN misplaces such a shell.", "The remaining notes are on the crystal's structure and ground state.", "The gap in r²SCAN is typically 20 to 30% too narrow, by our tests."], "caution": "Some of these results are doubtful; see the notes after them.", "values": {"host_band_gap_eV": 6.64, "stable_charges": [1, 0], "further_charges_may_be_stable": true, "transition_levels": [{"charges": "+1/0", "above_valence_band_eV": 5.69, "below_conduction_band_eV": 0.95}], "formation_energy_with_fermi_level_at_valence_band_top_eV": {"+1": -3.68, "0": 2.01}, "formation_energy_with_fermi_level_in_mid_gap_eV": -0.36, "growth_for_these_energies": {"favours_the_defect": "most", "chemical_potentials_from_elements_at_0_K_eV": {"La": -2.9, "Ba": -2.53}, "in_equilibrium_with": ["elemental Si", "solid Y₂Si₂O₇ from the Materials Project", "solid BaY₂Si₃O₁₀ from the Materials Project", "solid La₂Si₂O₇ from the Materials Project", "solid Y₂SiO₅ from the Materials Project"]}, "unpaired_electrons": {"+1": 0, "0": 1}, "capture_of_a_carrier": {"charge_before": 0, "captures": "hole", "zero_phonon_line_eV": 5.69, "relaxation_energy_eV": 1.23, "mean_phonon_energy_meV": 62, "huang_rhys_factor": 19.8, "classical_barrier_to_nonradiative_capture_eV": 4.03, "emission_peak_if_radiative_eV": 4.46, "emission_width_at_300_K_eV": 0.71}}, "structure": {"cell": {"a": 5.542, "b": 19.794, "c": 6.881, "beta": 106.65}, "sites": [["Ba", "2e", 0.2433, 0.25, 0.3107], ["Y", "4f", 0.3011, 0.0389, 0.6182], ["Y", "4f", 0.3523, 0.6584, 0.0185], ["Si", "2e", 0.0644, 0.25, 0.7807], ["Si", "4f", 0.1968, 0.0608, 0.0956], ["Si", "4f", 0.2284, 0.6358, 0.4927], ["O", "2a", 0, 0, 0], ["O", "2e", 0.3559, 0.25, 0.9186], ["O", "2e", 0.8665, 0.25, 0.9142], ["O", "4f", 0.0184, 0.1837, 0.6304], ["O", "4f", 0.0437, 0.1284, 0.1151], ["O", "4f", 0.1031, 0.5635, 0.5188], ["O", "4f", 0.3624, 0.6735, 0.703], ["O", "4f", 0.3696, 0.0732, 0.9412], ["O", "4f", 0.3741, 0.0342, 0.3131], ["O", "4f", 0.4194, 0.6295, 0.3516]], "relaxed_in": "r²SCAN", "starting_structure": "a calculated one from the Materials Project"}, "ground_state": {"method": "r²SCAN", "program": "our DFT code", "energy_above_hull_meV_per_atom": 0, "magnetic_order": "none"}, "notes_on_the_results": {"notes": ["Aligned by the mean electrostatic potential, HSE06's valence-band top lies 0.81 eV below r²SCAN's, and its conduction-band bottom 0.28 eV above r²SCAN's, whose gap is 5.56 eV with the supercell's settings. Unless it is said below, a deep level stays put while those edges move, so its depth changes by that edge's shift.", "The formation energies and levels are from single points in our DFT code with r²SCAN, at the same k-point, on the structures that VASP relaxed: the perfect cell's and the defect's at charges of +1, 0 and −1. The elements' energies are our DFT code's too, as the chemical potentials are. The structures, the spins, the orbitals that decide which states count and the relaxation that follows a capture are VASP's. So are r²SCAN's own gap and band edges above, and the energy by which the perfect crystal traps a carrier, which therefore compares only roughly with the energies here.", "At a charge of +1, it has 6 O at 2.46 to 2.70 Å, where Ba had 8 O at 2.68 to 3.11 Å (of which 2 O are now 3.32 Å away), and lies 0.3 Å off the site. At a charge of 0, with one unpaired electron and 89% of the atoms' spin on one La and two Y, it has 8 O at 2.49 to 3.30 Å, where Ba had 8 O at 2.68 to 3.11 Å, and lies 0.3 Å off the site. At a charge of −1, with two unpaired electrons and 44% of the atoms' spin on one La, it has 7 O at 2.56 to 3.21 Å, where Ba had 8 O at 2.68 to 3.11 Å (of which 1 O is now 3.17 Å away).", "Where a closed shell's last filled and first empty orbitals lay close in energy and were at least partly localised, our DFT code relaxed it in r²SCAN both without spin and as a triplet. For the charge of −1, where they lay 0.65 eV apart, the triplet was then relaxed in VASP too, and there it lies 0.18 eV lower than the closed shell, and so takes its place. No state with opposed spins and no net moment was sought.", "At a charge of 0 the defect can capture a hole from the valence-band top, which frees 5.69 eV. The atoms then move, by 3.6 amu^½ Å in mass-weighted distance, and give 1.23 eV to phonons, so the emission peaks at 4.46 eV. Of that relaxation, 0.26 eV is the correction for the cell's size, mostly for the ions' polarisation beyond it. The motion and its forces are only those within the cell. By the forces that set off that motion, the phonons' mean energy is 62 meV, and so the Huang–Rhys factor is 20. That makes the band 0.65 eV wide at half its height in the cold, and 0.71 eV at 300 K. The two states' parabolas cross 4.0 eV up, which is the classical barrier to capture without light. Any error in HSE06's gap passes into these energies. Stiff modes rule the phonons' mean energy, so the Huang–Rhys factor is a lower bound. The hole is taken from its band's edge, though by this method it first traps itself in this crystal, by 1.13 eV, which would lower the zero-phonon line by as much. In our tests in GaN, this method's emission peaks were 0.15 to 0.9 eV too low.", "At a charge of −1 the electron settles on La, whose empty 4f levels r²SCAN puts too low, so that charge's energy and levels aren't settled. Whether a charge more negative than 0 is stable isn't known, since that turns on an energy that this method can't give.", "These numbers aren't settled, and are only for information. With the Fermi level at the valence-band top, the formation energy came out at 8.40 eV at a charge of −1. Counted from the valence-band top, the runs put the level (0/−1) at 6.39 eV.", "O₂ is taken as no richer than at 1000 K and 1 bar, and all else is at 0 K. With the Fermi level less than 3.68 eV above the valence-band top its energy is below zero, so it would form until it had pushed the Fermi level back.", "Each charge's spin was chosen at a k-point that splits degenerate levels, and in PBEsol unless another came close there or a triplet was run as above, so a higher one may be the true one. Only the nearest neighbours are listed, so longer bonds may be left out. HSE06 often makes so wide a gap too narrow, by a few tenths of an eV or, in the widest, by over 2 eV, so levels may lie further from one edge or both than is given, and one just inside the true gap may be missed. The edges' error also passes into the formation energies of charged states, and of those with a shallow or localised carrier."]}, "run_times": {"this_property": ["Our DFT code, r²SCAN single point (54 atoms, 12 k-points): 11 s on 16 vCPUs (AMD EPYC).", "Our DFT code, r²SCAN single point, 4 runs (162 atoms, 1 k-point): from 80 s (charged cell) to 3.1 min (spin-polarised) on 4 vCPUs (Intel Xeon), summing to 9.0 min.", "Our DFT code, HSE06 single point with band energies (54 atoms, 10 k-points, bands at 2 k-points): 4.4 min on 32 vCPUs (AMD EPYC).", "Our DFT code, r²SCAN single point with band energies (54 atoms, 24 k-points, bands at 4 k-points): 20 s on 16 vCPUs (AMD EPYC).", "Our DFT code, r²SCAN DFPT Γ-point phonons, permittivity and Born charges with their ground state (54 atoms, 12 k-points, further k-points of its own for the field's response): 5.2 min on 16 vCPUs (AMD EPYC).", "pydefect, finite-size charge corrections, 14 runs: 2 to 6 s each on 4 vCPUs, summing to 49 s.", "Our DFT code, r²SCAN relaxation of a supercell's atoms, to compare its spins (162 atoms, 1 k-point, 3 steps): 2.9 min on 4 vCPUs (Intel Xeon).", "Our DFT code, r²SCAN relaxation of a supercell's atoms, to compare its spins (162 atoms, 1 k-point, spin-polarised, 5 steps): 5.7 min on 16 vCPUs (Intel Xeon).", "Its runs, timed or not, include those on the perfect crystal, and any on an element, but not those behind its hull of competing phases."]}}